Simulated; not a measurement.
{"formula": "YHfCu10", "space_group": "Pmmm", "property": "electric field gradients and quadrupole couplings", "method": {"name": "r²SCAN", "program": "dft", "known_error": "In our tests on 74 crystals, 83 quadrupole couplings of various elements lay typically 10% from the measured ones, and within 25% four times in five, though small ones can be far off."}, "notes": ["The gradients are for atoms at rest. Vzz is the tensor's principal value of largest size. A coupling is the size of eQVzz/h, for the isotope's tabulated quadrupole moment Q (Stone, IAEA, INDC(NDS)-0833, 2021). A site's number counts its element's sites in the structure's order.", "Spin–orbit coupling is left out, which can move the gradients at and beside Hf. In our tests it moved some heavy elements' by next to nothing, and Bi's in Bi₂Se₃ by over half."], "caution": "Some of these results are doubtful; see the notes after them.", "structure": {"cell": {"a": 4.045, "b": 4.887, "c": 8.494}, "sites": [["Y", "1a", 0, 0, 0], ["Hf", "1g", 0, 0.5, 0.5], ["Cu", "1d", 0.5, 0, 0.5], ["Cu", "1f", 0.5, 0.5, 0], ["Cu", "2q", 0, 0, 0.3402], ["Cu", "2r", 0, 0.5, 0.1754], ["Cu", "4v", 0.5, 0.2543, 0.2576]], "relaxed_in": "r²SCAN", "starting_structure": "a calculated one from the Alexandria database"}, "values": {"sites": {"Y": {"Vzz_1e21_V_per_m2": 6.58, "asymmetry": 0.17}, "Hf": {"Vzz_1e21_V_per_m2": 19.0, "asymmetry": 0.2, "isotope": "177Hf", "quadrupole_coupling_size_MHz": 1550, "highest_NQR_line_MHz": 331}, "Cu1": {"Vzz_1e21_V_per_m2": 3.54, "asymmetry": 0.62, "Vzz_axis": "along b", "isotope": "63Cu", "quadrupole_coupling_size_MHz": 18.8, "highest_NQR_line_MHz": 9.99}, "Cu2": {"Vzz_1e21_V_per_m2": 5.54, "asymmetry": 0.44, "Vzz_axis": "along b", "isotope": "63Cu", "quadrupole_coupling_size_MHz": 29.4, "highest_NQR_line_MHz": 15.2}, "Cu3": {"Vzz_1e21_V_per_m2": -4.06, "asymmetry": 0.15, "Vzz_axis": "along a", "isotope": "63Cu", "quadrupole_coupling_size_MHz": 21.6, "highest_NQR_line_MHz": 10.8}, "Cu4": {"Vzz_1e21_V_per_m2": -3.8, "asymmetry": 0.03, "Vzz_axis": "along a", "isotope": "63Cu", "quadrupole_coupling_size_MHz": 20.2, "highest_NQR_line_MHz": 10.1}, "Cu5": {"Vzz_1e21_V_per_m2": 4.52, "asymmetry": 0.46, "Vzz_axis": "at 60° to its shortest bond (to Cu)", "isotope": "63Cu", "quadrupole_coupling_size_MHz": 24.1, "highest_NQR_line_MHz": 12.5}}}, "ground_state": {"method": "r²SCAN", "program": "dft", "energy_above_hull_meV_per_atom": 54, "magnetic_order": "none"}, "notes_on_the_results": {"notes": ["By Löwdin's projections, Cu2's d orbitals hold 9.76 electrons, and dxy + dx²−y² − (dxz + dyz)/2 − dz² is 0.00, with z along the axis of Vzz; Cu3's d orbitals hold 9.72 electrons, and dxy + dx²−y² − (dxz + dyz)/2 − dz² is −0.02, with z along the axis of Vzz; Cu5's d orbitals hold 9.76 electrons, and dxy + dx²−y² − (dxz + dyz)/2 − dz² is 0.00, with z along the axis of Vzz. These counts move charge from anions to cations, so they compare only between sites with like neighbours, and to about 0.03 electron. A positive imbalance makes Vzz more positive, but uneven p orbitals, which aren't counted, often outweigh it.", "At Y and Hf, a coarser mesh of k-points may change the gradient by up to a quarter, or by 0.04 × 10²¹ V/m² where it is small."]}, "run_times": {"this_property": ["r²SCAN single point with electric field gradients (12 atoms, 1,144 k-points): 70 s on 16 vCPUs (Intel Xeon).", "r²SCAN single point with electric field gradients (12 atoms, 504 k-points): 36 s on 4 vCPUs (AMD EPYC).", "r²SCAN single point (12 atoms, 504 k-points): 49 s on 4 vCPUs (AMD EPYC).", "Together these used 24 vCPU-minutes."]}}